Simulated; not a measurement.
{"formula": "Rb2TeBr6", "space_group": "Fm-3m", "property": "the gap and the moments in a hybrid functional", "method": {"name": "a hybrid functional, starting from the crystal as relaxed in r²SCAN+rVV10", "program": "dft", "settings": {"hybrid": "r2SCAN0"}, "run_in": "r²SCAN0", "as_run": ["The DFT code calculated the crystal as relaxed in r²SCAN+rVV10, with no atom moved, in r²SCAN0, which has 25% exact exchange at every range, with the rest of exchange and correlation from r²SCAN."], "in_general": "Bands and any moments are made self-consistent in the hybrid from the ground state's magnetic order, with atoms held and without spin–orbit coupling. The less a crystal screens, the more exact exchange it needs. In our tests against 125 nonmagnetic solids' measured gaps, HSE06 was mostly nearer where PBE0 gave under 5 eV, which averaged 0.5 too wide. PBE0 was nearer above. Beyond 6.5 eV both fell short. The DFT code gives the levels and the moments, and our own scripts find the band edges among them."}, "notes": ["The DFT code calculated the crystal as relaxed in r²SCAN+rVV10, with no atom moved, in r²SCAN0, which has 25% exact exchange at every range, with the rest of exchange and correlation from r²SCAN."], "values": {"band_gap_by_r²SCAN0_in_eV": 3.16}, "structure": {"cell": {"a": 10.701}, "sites": [["Rb", "8c", 0.25, 0.25, 0.25], ["Te", "4a", 0, 0, 0], ["Br", "24e", 0.2528, 0, 0]], "relaxed_in": "r²SCAN+rVV10", "starting_structure": "a calculated one from the Materials Project"}, "notes_on_the_results": {"notes": ["Band gap (r²SCAN0): 3.16 eV, indirect, from X to L. The least direct gap is 3.51 eV, at L. r²SCAN+rVV10's own gap is 2.01 eV, from W to L, and its least direct gap is 2.33 eV."]}, "run_times": {"this_calculation": ["r²SCAN0 single point with band energies (9 atoms, 3×3×3 k-mesh, bands at 3 k-points): 12 s on 16 vCPUs (AMD EPYC)."]}}